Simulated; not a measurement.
{"formula": "YPdAu", "space_group": "I4mm", "property": "Bader charges", "method": {"name": "r²SCAN, with Bader's analysis of the density", "program": "our DFT code", "known_error": "In our tests on over 100 crystals, our DFT code's and VASP's mean charges of an element differed by 0.01 e in the median, and by about 0.3 e at most, in perchlorates, where our DFT code's match a calculation with all the electrons."}, "notes": ["A Bader charge is not an oxidation state: in a salt it's usually smaller, and in an alloy it also counts how the atoms share the space.", "Our own script averages the atoms' charges, and gives any maximum of the density on a bond between two like atoms of a non-metal or metalloid to those atoms.", "Electrons between the atoms, as in an electride, count as an atom's unless the density has a maximum there.", "The values leave out spin–orbit coupling."], "structure": {"cell": {"a": 3.66, "c": 8.965}, "sites": [["Y", "2a", 0, 0, 0], ["Pd", "2a", 0, 0, 0.3373], ["Au", "2a", 0, 0, 0.6686]], "relaxed_in": "r²SCAN", "starting_structure": "a calculated one from the Alexandria database"}, "values": {"mean_charges_e": {"Y": 1.75, "Pd": -0.79, "Au": -0.96}, "mean_basin_volumes_Å3": {"Y": 14.2, "Pd": 21.6, "Au": 24.2}}, "ground_state": {"method": "r²SCAN", "program": "our DFT code", "energy_above_hull_meV_per_atom": 39, "magnetic_order": "none"}, "run_times": {"this_property": ["Our DFT code, r²SCAN single point with Bader charges (3 atoms, 3,888 k-points): 14 s on 4 vCPUs (AMD EPYC)."]}}